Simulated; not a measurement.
{"formula": "Cs2LiCuCl6", "space_group": "I4/mmm", "property": "orbital make-up of the electronic states", "method": {"name": "r²SCAN+rVV10, with Löwdin's projections of the states", "program": "our DFT code", "known_error": "In our tests on 61 crystals, our DFT code and VASP agreed within 0.05 eV on a centre and 1 point on a share nine times in ten, but another choice of orbitals often changes a share by 10 to 60% of itself, and typically moves a centre by 0.1 eV, or by 0.3 for an early metal's d and 0.7 for a metal's p."}, "notes": ["Our DFT code projects the states on free atoms' orbitals, made orthogonal by Löwdin's method, and our own script averages over energy, so counts and shares are approximate.", "A shell's centre is the mean energy of the middle 80% of its filled states, over all its element's atoms, and its marks are the means around their 10% and 90% points. Its count includes its share of the bonds, so a formally empty shell has one too.", "Energies are from the valence-band top, and states are counted down to −12 eV, or −17 for Cs 5p and Cl 3p. A shell may have gaps between its marks, so its centre is a mean and needn't be a level. Weight in a distant band can pull a mark far out, and the centre too.", "The shares of the highest filled and the lowest empty state are means over any states that are degenerate with them. Those within 0.3 eV can differ, since a flatter band nearby can outweigh that state.", "The rest of the states lies in shells that aren't named, such as most elements' outer s, or in no orbital, as between the atoms. Most metals' empty p shells aren't projected on, so their neighbours' counts and shares take in part of that weight.", "The empty d shell of Cs isn't projected on, so the other atoms' shares take in part of that weight.", "These states are calculated without spin–orbit coupling, which would split Cs 5p."], "caution": "The crystal's structure or ground state is in some doubt; see the notes after the results.", "structure": {"cell": {"a": 7.049, "c": 10.522}, "sites": [["Cs", "4d", 0, 0.5, 0.25], ["Li", "2a", 0, 0, 0], ["Cu", "2b", 0, 0, 0.5], ["Cl", "4e", 0, 0, 0.2144], ["Cl", "8h", 0.2802, 0.2802, 0]], "relaxed_in": "r²SCAN+rVV10", "starting_structure": "a calculated one, made by putting other elements into a structure from the Materials Project or the Crystallography Open Database and relaxing it with the learned potential PET-OMat"}, "values": {"filled_shells": {"Cs 5p": {"electrons_per_atom": 6.0, "centre_eV": -5.73, "lower_mark_eV": -5.9, "upper_mark_eV": -5.2}, "Cu 3d": {"electrons_per_atom": 9.3, "centre_eV": -2.68, "lower_mark_eV": -4.2, "upper_mark_eV": -0.9}, "Cl 3p": {"electrons_per_atom": 5.6, "centre_eV": -1.35, "lower_mark_eV": -3.7, "upper_mark_eV": -0.3}}, "shares_within_0.3_eV_of_the_valence_band_top_percent": {"Cl 3p": 94, "Cu 3d": 4, "the rest": 2}, "shares_within_0.3_eV_of_the_conduction_band_bottom_percent": {"Cl 3p": 68, "Cu 3d": 29, "the rest": 3}, "shares_of_the_highest_filled_state_percent": {"Cl 3p": 96, "Cu 3d": 3, "the rest": 1}, "shares_of_the_lowest_empty_state_percent": {"Cl 3p": 67, "Cu 3d": 28, "the rest": 5}}, "ground_state": {"method": "r²SCAN+rVV10", "program": "our DFT code", "energy_above_hull_meV_per_atom": 24, "magnetic_order": "none"}, "notes_on_the_results": {"notes": ["The highest energy at which Cs 5p holds most of the states is −5.54 eV, and the next band begins 0.75 eV above that.", "The remaining notes are on the crystal's structure and ground state.", "At its size, the gap in r²SCAN+rVV10 is typically 20 to 40% too narrow, by our tests, and can be under half the real one."]}, "run_times": {"this_property": ["Our DFT code, r²SCAN+rVV10 single point with density of states (10 atoms, 6×6×6 k-mesh, 11×11×11 k-mesh for the density of states): 24 s on 16 vCPUs (Intel Xeon)."]}}